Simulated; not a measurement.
{"formula": "NaInP2S6", "space_group": "Fdd2", "property": "refractive index and optical absorption", "method": {"name": "r²SCAN+rVV10 by independent particles, moved to HSE06's gap, without excitons, local fields, phonons or spin–orbit coupling", "program": "dft", "known_error": "In our tests on 54 crystals with direct gaps over 1.2 eV, it missed the refractive index measured below the gap by 3% on average, while Abbe numbers were about a quarter too high, and absorption near the edge was often only half the measured."}, "notes": ["Local fields, which are strong in a molecule or a molecular ion, would lower the index most along its bonds, and can halve the birefringence.", "The onsets share the error of HSE06's gap. In our tests on 150 semiconductors to which it gave 1 to 4 eV, HSE06 missed the measured gap by 0.3 eV on average, and was up to about 1 eV too narrow in ionic ones.", "Coordinates of k are in the reciprocal axes of the conventional cell.", "The remaining notes are on the crystal's structure and ground state.", "The gap in r²SCAN+rVV10 is typically 20 to 30% too narrow, by our tests."], "values": {"refractive_index_at_long_wavelengths": 2.19, "electronic_permittivity": 4.78, "refractive_index_at_589_nm": 2.28, "refractive_index_at_589_nm_by_polarisation": {"along a": 2.19, "along b": 2.25, "along c": 2.38}, "birefringence_at_long_wavelengths": 0.156, "birefringence_at_589_nm": 0.183, "abbe_number": 18, "onset_of_direct_absorption_at_1_per_μm_eV": 3.67, "onset_above_band_gap_eV": 0.34, "onset_of_direct_absorption_at_10_per_μm_eV": 4.32, "direct_absorption_at_589_nm_per_μm": 0, "efficiency_of_an_ideal_solar_cell_0.5_μm_thick_by_direct_absorption_percent": 0.7}, "structure": {"cell": {"a": 8.099, "b": 11.256, "c": 21.627}, "sites": [["Na", "8a", 0, 0, 0], ["In", "8a", 0, 0, 0.3293], ["P", "16b", 0.1123, 0.4429, 0.6735], ["S", "16b", 0.0023, 0.2319, 0.3473], ["S", "16b", 0.0098, 0.2392, 0.5014], ["S", "16b", 0.0265, 0.2744, 0.6694]], "relaxed_in": "r²SCAN+rVV10", "starting_structure": "a guess, made by putting other elements into another crystal's structure, and relaxing or resizing it with learned potentials"}, "ground_state": {"method": "r²SCAN+rVV10", "program": "dft", "energy_above_hull_meV_per_atom": 0, "magnetic_order": "none"}, "notes_on_the_results": {"notes": ["Every transition is moved up by 0.70 eV, which makes the least direct gap 3.46 eV, as in HSE06. The band gap in HSE06 is 3.34 eV, and without phonons nothing is absorbed between the two.", "The transition across r²SCAN+rVV10's least direct gap, at a point near k = (0, 0.53, 0), is weak: its Kane energy 2|p|²/m is 0.02 eV, as a mean over polarisations (0.00 along a, 0.02 along b and 0.03 along c). The first transition at that point whose mean Kane energy is 1 eV or more lies 1.37 eV higher.", "Some polarisation reaches 1 per μm at 3.59 eV, and at 3.77 eV all of them do, a spread of 0.18 eV. By axis, it is first reached at 3.70 eV along a, 3.77 eV along b and 3.59 eV along c.", "Up to 10 eV, the mean ε₂, smoothed by 0.1 eV, has peaks of 7.5 at 6.0 eV and 7.8 at 8.8 eV."]}, "run_times": {"this_property": ["HSE06 single point with band energies (20 atoms, 24 k-points, bands at 3 k-points): 81 s on 16 vCPUs (Intel Xeon).", "r²SCAN+rVV10 single point with independent-particle optics (20 atoms, 32 k-points, 158 bands, k·p interpolation between the k-points): 1.9 min on 4 vCPUs (Intel Xeon).", "r²SCAN+rVV10 single point with independent-particle optics (20 atoms, 32 k-points, 1 k-point for the optics, 40 empty bands): 92 s on 4 vCPUs (Intel Xeon).", "Together these used 35 vCPU-minutes."]}}